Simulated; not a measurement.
{"formula": "SrV2(P2O7)2", "space_group": "P-1", "property": "relaxed structure and formation energy", "method": {"name": "r²SCAN+U (U = 1 eV on V)", "program": "dft", "known_error": "On oxides and halides with a U in our tests, it missed measured formation enthalpies by 0.03 eV per atom and volumes by 1% on average. Its competing phases and elements may have used any of our builds. Put on one zero, their energies agreed within 0.13 meV per atom in nine of ten, but about one magnetic run in fifty ended in another state."}, "notes": ["A learned potential took the relaxation's first steps, and DFT finished it. No distortion of lower symmetry was looked for, except any that an order of spins or orbitals brings, so the crystal may be unstable against one.", "The hull is built from a list of measured and predicted phases of these elements, in the same method. Most of those were relaxed by a learned potential and then loosely by DFT, which in a few left the potential's cell as it was.", "The energies of the metals with a U, and of O₂, F₂ and Cl₂, each have a shift that is fitted to measured formation enthalpies.", "A label such as V1 counts that element's sites, in the structure's order.", "The formation energy is relative to fcc Sr (ferromagnetic in r²SCAN, unlike the real metal; the moments lower that metal by about 8 meV per Sr atom), V's fitted energy, black P (measured enthalpies usually start from red P or else from white P, which lies higher) and O₂'s fitted energy.", "Our list of phases has no other structure of this formula, so none was compared.", "In our tests on oxides, the gap in r²SCAN with a U missed measured ones by 0.5 eV on average, and was about as often too wide as too narrow.", "r²SCAN+U can choose the wrong magnetic order, or give one to a crystal that really has none."], "caution": "Some of these results are doubtful; see the notes after them.", "structure": {"cell": {"a": 4.815, "b": 7.141, "c": 7.882, "alpha": 89.67, "beta": 87.43, "gamma": 73.3}, "sites": [["Sr", "1a", 0, 0, 0], ["V", "1b", 0, 0, 0.5], ["V", "1e", 0.5, 0.5, 0], ["P", "2i", 0.0283, 0.384, 0.2472], ["P", "2i", 0.382, 0.2266, 0.7039], ["O", "2i", 0.085, 0.2012, 0.3507], ["O", "2i", 0.1202, 0.6482, 0.9152], ["O", "2i", 0.1773, 0.0977, 0.7096], ["O", "2i", 0.1976, 0.4432, 0.6507], ["O", "2i", 0.301, 0.4426, 0.2073], ["O", "2i", 0.3824, 0.8276, 0.4332], ["O", "2i", 0.4884, 0.237, 0.8841]], "relaxed_in": "r²SCAN+U (U = 1 eV on V)", "before_relaxation": {"source": "a calculated one from the Materials Project", "space_group": "P-1", "cell": {"a": 4.89, "b": 7.192, "c": 8.067, "alpha": 89.48, "beta": 87.14, "gamma": 73.99}, "sites": [["Sr", "1a", 0, 0, 0], ["V", "1b", 0, 0, 0.5], ["V", "1e", 0.5, 0.5, 0], ["P", "2i", 0.0176, 0.3875, 0.2487], ["P", "2i", 0.3838, 0.2229, 0.7071], ["O", "2i", 0.08, 0.2112, 0.358], ["O", "2i", 0.1318, 0.6538, 0.9074], ["O", "2i", 0.1789, 0.0935, 0.7107], ["O", "2i", 0.2067, 0.4388, 0.6532], ["O", "2i", 0.2838, 0.4503, 0.2024], ["O", "2i", 0.3792, 0.8318, 0.4258], ["O", "2i", 0.4835, 0.2345, 0.886]]}}, "values": {"formation_energy_eV_per_atom": -2.705, "energy_above_hull_meV_per_atom": 0, "band_gap_eV": 1.57, "gap_is_direct": true, "least_direct_gap_eV": 1.57, "density_g_per_cm3": 3.44, "volume_Å3_per_atom": 12.35, "magnetic_order": "ferromagnetic", "kind_of_order_is_decided_in_this_method": false, "net_moment_μB_per_formula_unit": 4.0, "dimensions_of_bonding": 3, "is_polar": false, "nearest_neighbours_Å": {"P–O": 1.5, "V–O": 1.95, "Sr–O": 2.5}, "neighbours": {"Sr": "6 O (2 at 2.50, 2 at 2.57 and 2 at 2.75 Å) [2 more O at 3.22 Å]", "V1 and V2": "6 O at 1.95 to 2.11 Å [VO₆ octahedron, angles 87 to 93°]", "P1 and P2": "4 O at 1.50 to 1.61 Å", "O1, O5 and O6": "1 P at 1.50 to 1.51 Å and 1 V at 1.95 to 1.97 Å (P–O–V 135 to 158°)", "O2, O3 and O7": "1 P at 1.53 to 1.54 Å, 1 V at 1.98 to 2.11 Å (P–O–V 123 to 130°) and 1 Sr at 2.50 to 2.75 Å", "O4": "2 P at 1.59 and 1.61 Å (133° apart)"}, "shortest_distances_of_other_pairs_Å": {"Sr–V": 3.69}, "lowest_mixture_of_other_formulas": [{"formula": "VPO4", "space_group": "Cmcm", "share_of_atoms": 0.571, "formation_energy_eV_per_atom": -2.574, "structure_is_from": "the Materials Project"}, {"formula": "SrP2O6", "space_group": "P2_1/c", "share_of_atoms": 0.429, "formation_energy_eV_per_atom": -2.834, "structure_is_from": "the Materials Project"}], "energy_above_that_mixture_meV_per_atom": -20}, "notes_on_the_results": {"notes": ["Another state ties with parallel spins, which are shown by convention.", "The lowest orders that were compared lie within 1 meV per magnetic atom of each other, so in this method the crystal would order only below about 10 K, if at all, unless other pairs of spins couple more strongly.", "Through its 6 O, Sr shares edges with 2 V, and corners with 2 V and 6 P. Through its 6 O, V1 shares corners with 2 Sr and 6 P. Through its 6 O, V2 shares edges with 2 Sr, and corners with 6 P. Through its 4 O, P1 shares corners with 1 Sr, 3 V and 1 P (P–O–P 133°). Through its 4 O, P2 shares corners with 2 Sr, 3 V and 1 P (P–O–P 133°).", "The relaxed crystal is itself among the listed phases, one from OQMD.", "The magnetic order is undecided, since the lowest states are too close to rank with confidence.", "The gap depends on the order: in r²SCAN+U and on the same k-points, another state, with opposed spins and no net moment, has a gap that is 0.07 eV wider.", "Occupations of the d shells' natural orbitals, out of 1 for each spin, with U = 1 eV on V: V1, majority 0.99 × 2, 0.24, 0.19, 0.13 and minority 0.20, 0.17, 0.10, 0.07, 0.06; V2, majority 0.99 × 2, 0.26, 0.19, 0.14 and minority 0.21, 0.18, 0.10, 0.07, 0.05.", "The electrons with a U may settle in several states, and this is the lowest that a search found in this cell.", "The band gap is direct, at the zone-boundary point k = (0.5, 0.5, 0). Both edges of the gap belong to the majority spin. The conduction bands are as low at a point near k = (0.17, 0.03, 0.5), to within 0.01 eV. Here k is in the reciprocal axes of the conventional cell."]}, "run_times": {"relaxation_and_ground_state": ["The learned potential PET-OMat, first guess at the structure, which DFT may not use (21 atoms): 15 s on 4 vCPUs (AMD EPYC).", "r²SCAN+U single point, 23 runs (spin-polarised): from 8 s (21 atoms, 40 k-points) to 2.0 min (42 atoms, 96 k-points) on 16 vCPUs, summing to 9.8 min.", "r²SCAN+U single point, 3 runs (21 atoms, light settings): from 15 s to 19 s (both of those: 24 k-points, spin-polarised) on 4 vCPUs (Intel Xeon), summing to 51 s.", "r²SCAN+U search for the lowest filling of the orbitals, 2 runs (21 atoms, 12 k-points, spin-polarised, light settings): 24 to 68 s each on 4 vCPUs.", "r²SCAN+U relaxation (21 atoms, 40 k-points, spin-polarised, 8 steps): 29 s on 16 vCPUs (AMD EPYC).", "r²SCAN+U single point with band energies, 2 runs (21 atoms, 192 k-points, spin-polarised): 27 s (bands at 47 k-points) and 59 s (bands at 155 k-points) on 16 vCPUs (AMD EPYC).", "Together these used 3.3 vCPU-hours."]}}